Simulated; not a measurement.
{"subject": "Segregation of Ag in place of Al to the Σ5 (310)[001] symmetric tilt boundary of RuAl (CsCl type)", "series": ["Guests in place of Al at the Σ5 (310)[001] symmetric tilt boundary of RuAl (CsCl type), in which the guest changes", "Ag in place of Al at the grain boundaries of RuAl (CsCl type), in which the boundary changes"], "method": "Plane-wave PAW r²SCAN, at a cutoff of 450 eV, with no spin–orbit coupling, zero-point energy or entropy. The periodic cell has 156 sites and one guest for every 0.84 nm² of the boundary, 8.9 Å from its images. Its size is fixed, and its second boundary, whose atoms are held, is 12.5 Å away. The learned potential PET-MAD proposed forms at the boundary from 46 starts. r²SCAN relaxed 7 of those forms, mostly the likeliest to be lowest. The perfect crystal, in a cell of 128 sites, was searched likewise. Throughout, the perfect crystal included, the guest replaces one Al atom. It may prefer another sort of site, which isn't compared here. A guest beside a vacancy wasn't tried, and a large one may lie lower there. Relaxations ran to 0.015 eV/Å, looser than the program's default, on 4 k-points with a Gaussian smearing of 0.25 eV. Each energy is a single point on 26 k-points, at a smearing of 0.15 eV, with a search for lower electronic states, extrapolated to no smearing. In those the program solves a few k-points and interpolates to the rest, which isn't its default, and the search's trials take a coarser mesh. The other cells' meshes are about as dense. The other methods are such single points on r²SCAN's lowest structures, scaled to their own volume of RuAl: PBEsol (360 eV, lengths × 0.9975) and RPBE (360 eV, lengths × 1.0131). Neighbours are an element's atoms up to 1.25 times as far as its nearest. A segregation energy is a form's energy less that of the guest's lowest form in the perfect crystal, so a negative one means that the boundary binds it. Whether the guest would dissolve or precipitate isn't tested.", "known_errors": "In our tests on 6 cases in conducting compounds, twice the area moved the lowest segregation energy by 0.03 eV on average (3% of the mean size, and at most 0.05 eV), and the change in the work of separation by 0.02 eV on average (2% of the mean size, and at most 0.03 eV). Harder searches on other potentials found a form over 0.05 eV lower, in the bulk or at the boundary, in 1 of 20 random cases, and on the faces in 1 of 20. The wider cells were of NiAl, RuAl and TiN, the searches were in those, ZrN and TaN, and neither had a silicide or an antisite.", "lab_check": "Too few measurements could be compared to pass or fail our segregation energies in conducting compounds. Against the only one, a loosely measured free energy in NiAl, r²SCAN bound the guest too strongly, by 438% of the measured size.", "clean_boundary": {"method": "r²SCAN", "crystal": "CsCl type", "sigma": 5, "disorientation_deg": 36.87, "energy_J_m2": 1.424, "excess_volume_A": 0.25, "work_of_separation_J_m2": 3.66, "roomiest_hole_radius_A": 2.05, "roomiest_hole_radius_in_the_bulk_A": 1.67, "repeat_in_coincidence_cells": 1, "found_by": "A search of 759 trials on interatomic potentials, ranked by the learned PET-MAD, varied the grains' slide, the boundary's number of atoms and its repeat, at the crystal's composition. r²SCAN relaxed the lowest candidates, and this is the lowest of those that ended soundly, or the simplest that ties with it."}, "in_the_perfect_crystal": [{"form": "in place of Al", "r²SCAN": {"site_without_the_guest": {"neighbours": "8 Ru at a mean 2.58 Å and 6 Al at a mean 2.98 Å", "Voronoi_volume_A3": 13.3}, "guest_to_neighbours_A": {"Ru": [2.62, 2.62, 2.62, 2.62, 2.62, 2.62, 2.62, 2.62], "Al": [2.99, 2.99, 2.99, 2.99, 2.99, 2.99]}, "guest_Voronoi_volume_A3": 13.8, "largest_move_of_the_host_A": 0.04, "guest_Bader_charge_e": -0.17}}], "at_the_boundary": [{"form": "in place of Al, 0.6 Å from the plane (the roomiest site)", "such_places_per_nm2": 3.55, "r²SCAN": {"site_without_the_guest": {"neighbours": "4 Ru at a mean 2.52 Å and 6 Al at a mean 2.82 Å", "Voronoi_volume_A3": 15.2}, "guest_off_that_site_A": 0.36, "guest_to_neighbours_A": {"Al": [2.39, 2.59, 2.78, 2.98, 2.98], "Ru": [2.73, 2.73, 2.83, 2.84, 3.1, 3.1, 3.35, 3.35]}, "guest_Voronoi_volume_A3": 16.2, "largest_move_of_the_host_A": 0.12, "guest_Bader_charge_e": -0.52, "segregation_energy_eV": -1.67}}, {"form": "in place of Al, 2.0 Å from the plane", "such_places_per_nm2": 3.55, "r²SCAN": {"site_without_the_guest": {"neighbours": "6 Ru at a mean 2.54 Å and 6 Al at a mean 2.91 Å", "Voronoi_volume_A3": 13.8}, "guest_off_that_site_A": 0.32, "guest_to_neighbours_A": {"Al": [2.43, 2.91, 2.97, 2.97], "Ru": [2.66, 2.66, 2.7, 2.7, 2.7, 2.7]}, "guest_Voronoi_volume_A3": 15.2, "largest_move_of_the_host_A": 0.15, "guest_Bader_charge_e": -0.56, "segregation_energy_eV": -0.95}}, {"form": "in place of Al, 0.9 Å from the plane", "such_places_per_nm2": 3.55, "r²SCAN": {"site_without_the_guest": {"neighbours": "7 Ru at a mean 2.54 Å and 5 Al at a mean 2.97 Å", "Voronoi_volume_A3": 13.5}, "guest_to_neighbours_A": {"Al": [2.54, 2.89, 2.9, 3.03, 3.05], "Ru": [2.62, 2.62, 2.62, 2.62, 2.7, 2.7, 2.86]}, "guest_Voronoi_volume_A3": 14.8, "largest_move_of_the_host_A": 0.19, "guest_Bader_charge_e": -0.47, "segregation_energy_eV": -0.68}}, {"form": "in place of Al, 3.2 Å from the plane", "such_places_per_nm2": 3.55, "r²SCAN": {"site_without_the_guest": {"neighbours": "8 Ru at a mean 2.61 Å and 6 Al at a mean 2.95 Å", "Voronoi_volume_A3": 13.4}, "guest_to_neighbours_A": {"Ru": [2.62, 2.62, 2.62, 2.62, 2.67, 2.67, 2.75, 2.75], "Al": [2.68, 2.8, 3.0, 3.0, 3.12, 3.19]}, "guest_Voronoi_volume_A3": 14.0, "largest_move_of_the_host_A": 0.1, "guest_Bader_charge_e": -0.24, "segregation_energy_eV": -0.22}}, {"form": "in place of Al, 2.6 Å from the plane", "such_places_per_nm2": 3.55, "r²SCAN": {"site_without_the_guest": {"neighbours": "8 Ru at a mean 2.59 Å and 5 Al at a mean 2.97 Å", "Voronoi_volume_A3": 13.4}, "guest_to_neighbours_A": {"Ru": [2.61, 2.61, 2.66, 2.66, 2.72, 2.72, 2.76, 2.76, 3.04], "Al": [2.68, 2.98, 2.98, 3.22, 3.25]}, "guest_Voronoi_volume_A3": 14.6, "largest_move_of_the_host_A": 0.35, "guest_Bader_charge_e": -0.2, "segregation_energy_eV": -0.09}}, {"form": "in place of Al, 2.5 Å from the plane", "such_places_per_nm2": 3.55, "r²SCAN": {"site_without_the_guest": {"neighbours": "7 Ru at a mean 2.53 Å and 5 Al at a mean 2.97 Å", "Voronoi_volume_A3": 13.3}, "guest_to_neighbours_A": {"Ru": [2.51, 2.65, 2.65, 2.67, 2.67, 2.67, 2.67], "Al": [2.87, 2.97, 2.97, 3.07, 3.1, 3.42]}, "guest_Voronoi_volume_A3": 15.1, "largest_move_of_the_host_A": 0.3, "guest_Bader_charge_e": -0.21, "segregation_energy_eV": 0.12}}, {"form": "in place of Al, 1.5 Å from the plane (the tightest site)", "such_places_per_nm2": 3.55, "r²SCAN": {"site_without_the_guest": {"neighbours": "7 Ru at a mean 2.50 Å and 5 Al at a mean 2.96 Å", "Voronoi_volume_A3": 13.0}, "guest_to_neighbours_A": {"Ru": [2.54, 2.61, 2.61, 2.64, 2.64, 2.64, 2.64], "Al": [2.72, 2.93, 2.93, 2.94, 3.22]}, "guest_Voronoi_volume_A3": 14.5, "largest_move_of_the_host_A": 0.23, "guest_Bader_charge_e": -0.29, "segregation_energy_eV": 0.15}}], "lowest_form": {"segregation_energy_eV": {"r²SCAN": -1.67, "PBEsol": -1.58, "RPBE": -1.62}, "agreement": "The methods agree on the sign. In r²SCAN, PBEsol and RPBE the boundary binds the guest. They span 0.09 eV, or 5% of the largest."}, "cohesion": {"method": "The cell is parted at the weakest cut that was found for the clean boundary (others may be as weak) by 13 Å of vacuum, with a dipole correction, and relaxed. The change in the work of separation is the guest's energy on the faces less that in its lowest form at the boundary (Rice and Wang's measure), so a positive one strengthens it and a negative one embrittles it. This is ideal brittle parting, with no plasticity, and it matters only as far as the guest gathers there. r²SCAN relaxed 3 of the potential's forms on the faces.", "lab_check": "Too few measurements could be compared to pass or fail our changes to cohesion in conducting compounds. r²SCAN had the right sign for 0 of 2 guests that mechanical tests find to strengthen NiAl's boundaries, or for 2 of 2 with the guest left where the cut finds it. No other compound was checked.", "doubts": ["Some of these results are doubtful; see the notes after them."], "with_the_guest_in_its_lowest_form_on_or_just_under_either_face": {"form": "in place of Al, 0.6 Å beneath the outermost plane of a face that ends in Ru, though open to the vacuum", "r²SCAN": {"site_without_the_guest": {"neighbours": "5 Ru at a mean 2.56 Å and 4 Al at a mean 2.99 Å"}, "guest_off_that_site_A": 0.54, "guest_to_neighbours_A": {"Ru": [2.78, 2.78, 2.79, 2.79, 2.96], "Al": [2.98, 3.0, 3.08, 3.39]}, "largest_move_of_the_host_A": 0.08, "guest_Bader_charge_e": -0.09, "change_in_work_function_eV": 0.06, "segregation_energy_eV": -1.91}, "change_in_work_of_separation_eV_per_guest": {"r²SCAN": -0.23, "PBEsol": 0.01, "RPBE": -0.28}, "at_this_coverage": {"r²SCAN": {"J_m2": -0.04, "percent_of_the_clean_work": -1.2}}, "agreement": "In r²SCAN and RPBE it lowers the work of separation of the boundary. In PBEsol the value is within 0.05 eV of zero. They span 0.29 eV, or 104% of the largest."}, "with_the_guest_left_where_that_cut_finds_it": {"form": "in place of Al, 0.5 Å beyond the outermost plane of a face that ends in Al", "r²SCAN": {"site_without_the_guest": {"neighbours": "4 Ru at a mean 2.47 Å and 4 Al at a mean 2.96 Å"}, "guest_off_that_site_A": 0.58, "guest_to_neighbours_A": {"Ru": [2.74, 2.74, 2.81, 2.81], "Al": [2.97, 3.0, 3.01, 3.41]}, "largest_move_of_the_host_A": 0.11, "guest_Bader_charge_e": -0.15, "change_in_work_function_eV": 0.08, "segregation_energy_eV": -1.76}, "change_in_work_of_separation_eV_per_guest": {"r²SCAN": -0.09, "PBEsol": 0.0, "RPBE": -0.28}, "at_this_coverage": {"r²SCAN": {"J_m2": -0.02, "percent_of_the_clean_work": -0.5}}, "agreement": "In r²SCAN and RPBE it lowers the work of this parting, which isn't the easiest. In PBEsol the value is within 0.05 eV of zero. They span 0.28 eV, or 100% of the largest."}, "notes_on_the_results": {"doubts": ["In r²SCAN, PBEsol and RPBE, on the faces, the cell without the guest is magnetic, and the guest can change its moments."]}}, "structure": {"about": "The lowest form at the boundary, relaxed in r²SCAN, in Å, from the guest outwards. The boundary is normal to z.", "cell": [[8.949, 0.0, 0.0], [0.0, 9.433, 0.0], [0.0, 0.0, 25.033]], "atoms": "Ag 0.00 0.00 0.00; Al 0.00 0.82 2.24; Al 0.00 -2.37 1.05; Ru -1.47 0.73 -2.18; Ru 1.48 0.73 -2.18; Al 0.00 2.48 -1.26; Ru -1.50 -2.18 -1.01; Ru 1.50 -2.18 -1.01; Al -2.95 -0.11 -0.39; Al 2.95 -0.11 -0.39; Ru -1.49 2.58 0.87; Ru 1.49 2.58 0.87; Al 0.00 -1.16 -3.00; Ru -1.48 -1.20 2.75; Ru 1.48 -1.20 2.75; Al -2.97 0.78 2.15; Al 2.97 0.78 2.15; Al -2.97 -2.35 1.06; Al 2.97 -2.35 1.06; Al -2.95 2.49 -1.27; Al 2.96 2.49 -1.27; Al -2.99 -1.13 -3.02; Al 2.99 -1.13 -3.02; Al 0.00 1.83 -4.03; Al 0.00 -3.81 -2.33; Al 0.00 3.45 2.88; Ru -1.50 1.66 3.92; Ru 1.51 1.66 3.92; Ru 0.00 4.63 -0.11; Al 0.00 -0.28 4.76; Ru -1.49 -4.16 1.90; Ru 1.49 -4.16 1.90; Al 0.00 -3.06 3.83; Ru -1.49 3.67 -2.96; Ru 1.49 3.67 -2.96; Ru -4.47 0.75 -2.12; Ru -4.47 -2.12 -0.97; Ru -1.49 -0.11 -4.90; Ru 1.49 -0.11 -4.90; Ru -4.47 2.51 0.83; Ru -1.49 -2.92 -4.09; Ru 1.50 -2.92 -4.09; Al -2.98 1.82 -4.00; Al 2.98 1.81 -4.00; Al -2.99 -3.79 -2.32; Al 2.99 -3.79 -2.32; Al -2.99 3.44 2.85; Ru -4.47 -1.20 2.73; Al 2.99 3.44 2.85; Ru -2.97 4.63 -0.11; Ru 2.97 4.63 -0.11; Al -2.99 -0.29 4.74; Al 2.99 -0.29 4.74; Al -2.98 -3.05 3.82; Al 2.99 -3.05 3.82; Ru -4.47 1.64 3.89; Al 0.00 -1.93 -5.95; Ru -1.49 -2.13 5.70; Ru 1.49 -2.13 5.70; Al 0.00 2.63 5.77; Ru -4.47 -4.17 1.88; Ru -4.47 3.67 -2.94; Ru -4.47 -0.11 -4.91; Ru -1.50 4.47 4.70; Ru 1.50 4.47 4.70; Ru -1.49 2.75 -5.89; Ru 1.50 2.75 -5.89; Ru -4.47 -2.91 -4.08; Al 0.00 4.58 -4.93; Al 0.00 0.82 -6.76; Ru -1.49 0.70 6.64; Ru 1.49 0.70 6.64; Al -2.98 -1.93 -5.95; Al 2.98 -1.93 -5.95; Al -2.99 2.63 5.76; Al 3.00 2.63 5.76; Al -2.99 4.58 -4.92; Al 2.99 4.58 -4.92; Al 2.98 0.83 -6.76; Al -2.98 0.83 -6.76; Ru -4.47 -2.13 5.69; Al 0.00 -1.15 7.60; Al 0.00 -4.05 6.58; Ru -4.47 4.47 4.70; Ru -4.47 2.74 -5.88; Ru -1.49 -3.85 -6.83; Ru 1.49 -3.85 -6.83; Ru 1.49 -1.00 -7.83; Ru -1.49 -1.00 -7.83; Ru -4.47 0.70 6.64; Al 2.98 -1.15 7.60; Al -2.98 -1.15 7.60; Al -2.98 -4.05 6.58; Al 2.99 -4.05 6.58; Ru -1.49 3.55 7.62; Ru 1.49 3.55 7.62; Al 0.00 3.75 -7.78; Al 0.00 1.62 8.51; Ru 1.49 1.82 -8.62; Ru -1.49 1.82 -8.62; Ru 4.47 -3.85 -6.82; Ru 4.47 -1.00 -7.83; Ru 1.49 -3.09 8.45; Ru -1.49 -3.09 8.45; Al 2.99 3.74 -7.78; Al -2.99 3.74 -7.78; Al 2.98 1.62 8.51; Al -2.98 1.62 8.51; Al 0.00 -2.91 -8.69; Ru 4.47 3.55 7.62; Al 2.98 -2.91 -8.69; Al -2.98 -2.91 -8.69; Ru 1.49 -0.25 9.56; Ru -1.49 -0.25 9.56; Al 0.00 0.04 -9.68; Ru 4.47 1.82 -8.63; Ru 4.47 -3.09 8.45; Al 2.98 0.04 -9.68; Al -2.98 0.04 -9.68; Al 0.00 -2.22 10.22; Al 0.00 4.56 9.51; Ru 4.47 -0.25 9.56; Al 0.00 2.70 -10.35; Ru 1.49 2.68 10.39; Ru -1.49 2.68 10.39; Ru 1.49 -1.79 -10.62; Ru -1.49 -1.79 -10.62; Al 2.98 -2.22 10.22; Al -2.98 -2.22 10.22; Ru 1.49 4.68 -9.77; Ru -1.49 4.68 -9.77; Al 2.98 4.56 9.51; Al -2.98 4.56 9.51; Al 2.98 2.70 -10.35; Al -2.98 2.70 -10.35; Al 0.00 0.92 11.22; Ru 4.47 2.68 10.39; Al 2.98 0.92 11.22; Al -2.98 0.92 11.22; Ru 4.47 -1.79 -10.62; Ru 4.47 4.68 -9.77; Ru 1.49 0.97 -11.70; Ru -1.49 0.97 -11.70; Al 0.00 -3.61 -11.45; Ru 1.49 -3.89 11.56; Ru -1.49 -3.89 11.56; Al 2.98 -3.61 -11.45; Al -2.98 -3.61 -11.45; Ru 0.00 -1.17 12.42; Ru 4.47 0.97 -11.70; Al 0.00 3.51 12.16; Ru 2.98 -1.17 12.42; Ru -2.98 -1.17 12.42; Ru 4.47 -3.89 11.56; Al 2.98 3.51 12.16; Al -2.98 3.51 12.16"}, "run_times": ["relaxations with the learned potential PET-MAD, which propose the guest's sites, 3 runs (128 to 156 atoms): 57 to 160 s each on 16 vCPUs (AMD EPYC, Intel Xeon).", "r²SCAN relaxation, 11 runs (128 to 156 atoms): 93 to 321 s each on 8 vCPUs (AMD EPYC).", "r²SCAN single point, with a search for lower electronic states, in the DFT code (128 atoms): 162 s on 16 vCPUs (AMD EPYC).", "r²SCAN single point, with a search for lower electronic states, in the DFT code, 13 runs (128 to 156 atoms): 30 to 248 s each on one H200.", "PBEsol stresses of the perfect crystal, for its lattice, in the DFT code (2 atoms): 5 s on 16 vCPUs (AMD EPYC).", "PBEsol single point, with a search for lower electronic states, in the DFT code, 7 runs (128 to 156 atoms): 17 to 104 s each on one H200.", "RPBE stresses of the perfect crystal, for its lattice, in the DFT code (2 atoms): 5 s on 16 vCPUs (AMD EPYC).", "RPBE single point, with a search for lower electronic states, in the DFT code, 4 runs (128 to 156 atoms): 20 to 24 s each on one H100.", "r²SCAN single point, with a search for lower electronic states, in the DFT code (156 atoms): 51 s on one H100.", "r²SCAN relaxation, in which at least one calculation stopped for want of memory: 240 s on 8 vCPUs (AMD EPYC).", "r²SCAN relaxation, 4 runs (156 atoms): 448 to 1,360 s each on 16 vCPUs (AMD EPYC).", "r²SCAN relaxation, 4 runs (156 atoms): 22 to 36 s each on one H200.", "r²SCAN single point, with a search for lower electronic states, in the DFT code (156 atoms): 3,758 s on 32 vCPUs (AMD EPYC).", "RPBE single point, with a search for lower electronic states, in the DFT code, 3 runs (156 atoms): 62 to 69 s each on one H200."]}